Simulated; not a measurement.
{"formula": "SrAgAlF6", "space_group": "P-31c", "property": "electronic permittivity and Born charges", "method": {"name": "HSE06 perturbation theory, with the ions held, on the structure from r²SCAN", "program": "dft", "known_error": "In our tests of HSE06 on 19 crystals without moments, the electronic permittivity was typically 2% from the measured one, and at worst 35% too low."}, "notes": ["The indices and the reflectance, at normal incidence, hold well below the gap and above the vibrations, and the polarisability is by Clausius and Mossotti's relation. A single permittivity is a mean over directions, and the single index and the reflectance follow from the mean electronic permittivity. The principal indices are listed lowest first, and the birefringence is their spread.", "Tensors have x along a and y in the plane of a and b, and a Born tensor is that of the atom at its site's listed position, with a row for each direction of the field.", "The remaining notes are on the crystal's structure and ground state.", "r²SCAN puts Cu's and Ag's filled d levels too high, so such a compound's gap is typically 1 to 2 eV too narrow, and can close."], "caution": "Some of these results are doubtful; see the notes after them.", "values": {"electronic_permittivity": 2.09, "refractive_index": 1.45, "principal_refractive_indices": [1.423, 1.457, 1.457], "birefringence": 0.033, "reflectance_below_the_gap": 0.033, "electronic_polarisability_Å3_per_formula_unit": 8.38, "electronic_permittivity_tensor": [[2.12, 0, 0], [0, 2.12, 0], [0, 0, 2.03]], "born_charges_e": [{"site": "Ag", "mean": 1.27, "tensor": [[1.42, 0, 0], [0, 1.42, 0], [0, 0, 0.99]]}, {"site": "Sr", "mean": 2.47, "tensor": [[2.48, 0.02, 0], [-0.02, 2.48, 0], [0, 0, 2.46]]}, {"site": "Al", "mean": 2.89, "tensor": [[3.03, 0, 0], [0, 3.03, 0], [0, 0, 2.61]]}, {"site": "F", "mean": -1.11, "tensor": [[-1.11, -0.09, 0.07], [-0.07, -1.2, -0.32], [0.11, -0.31, -1.01]]}]}, "structure": {"cell": {"a": 5.661, "c": 9.487}, "sites": [["Ag", "2c", "1/3", "2/3", 0.25], ["Sr", "2b", 0, 0, 0], ["Al", "2d", "2/3", "1/3", 0.25], ["F", "12i", 0.0791, 0.3972, 0.6395]], "relaxed_in": "r²SCAN", "starting_structure": "a calculated one from the Open Quantum Materials Database"}, "ground_state": {"method": "r²SCAN", "program": "dft", "energy_above_hull_meV_per_atom": 45, "magnetic_order": "none"}, "notes_on_the_results": {"notes": ["The structure's stability wasn't tested in HSE06. In r²SCAN a vibration at Γ is imaginary, at 47i cm⁻¹."]}, "run_times": {"this_property": ["HSE06 single point (18 atoms, 12 k-points): 13 s on 16 vCPUs (Intel Xeon).", "HSE06 DFPT permittivity and Born charges with their ground state (18 atoms, 12 k-points, further k-points of its own for the field's response): 64 s on 16 vCPUs (Intel Xeon).", "Together these used 21 vCPU-minutes."]}}